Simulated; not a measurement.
{"formula": "CdSiP2", "space_group": "I-42d", "property": "the electronic and static permittivities, Born charges and optical vibrations at Γ", "method": {"name": "the dielectric response, starting from the crystal as relaxed in PBE", "program": "our DFT code", "run_in": "PBE", "as_run": ["Our DFT code calculated the response to a field and the vibrations at Γ by perturbation theory in PBE, for the relaxed crystal. The k-mesh may be coarse for the vibrations. It wasn't refined further, since a small error in their forces would change the static permittivity by under 4%."], "by_quantity": ["birefringence: PBE, of the electrons alone, at long wavelengths; in size", "refractive index: PBE, of the electrons alone, at long wavelengths"], "in_general": "Perturbation theory gives the electronic permittivity and, except in most magnets, the Born charges. Where it can't take the ground state's functional, another stands in. Harmonic vibrations give the ions' part. Against measurements, r²SCAN's electronic permittivity was typically 5% off (HSE06's 2%), at worst 31% high or 66% low, and the top frequency 3%. Across 120 crystals, r²SCAN's static permittivity was typically 4% off below 20, and 21% above. Our DFT code gives the electrons' response and force constants. A repeat uses VASP. Our own scripts take slopes where runs give only forces or Berry phases, impose symmetry and sum rules, find the modes, and apply Gonze and Lee's formulas.", "caveats": ["In our tests r²SCAN's ε∞ was 7% above measurement in GaAs, but 29% in Cu₂O, whose band edge has d states."]}, "notes": ["Our DFT code calculated the response to a field and the vibrations at Γ by perturbation theory in PBE, for the relaxed crystal. The k-mesh may be coarse for the vibrations. It wasn't refined further, since a small error in their forces would change the static permittivity by under 4%."], "caution": "Some of these results are doubtful; see the notes after them.", "values": {"electronic_permittivity": 10.85, "static_permittivity": 13.5, "refractive_index": 3.294, "birefringence": 0.036, "lowest_optical_vibration_at_Γ_in_cm⁻¹": 66, "highest_vibration_at_Γ_without_the_longitudinal_shift_in_cm⁻¹": 458, "highest_vibration_at_Γ_with_the_longitudinal_shift_in_cm⁻¹": 482}, "structure": {"cell": {"a": 5.724, "c": 10.58}, "sites": [["Cd", "4a", 0, 0, 0], ["Si", "4b", 0, 0, 0.5], ["P", "8d", 0.2956, 0.25, 0.125]], "relaxed_in": "PBE", "starting_structure": "a calculated one from the Open Quantum Materials Database"}, "notes_on_the_results": {"notes": ["Electronic permittivity ε∞, with the ions held: 10.93 in the plane of a and b and 10.70 along c, with a mean of 10.85. Well below the gap and above the vibrations, the mean gives a refractive index of 3.294, and the birefringence is 0.036, with the lower index for a field along c. In PBE, whose gaps are usually too narrow, the least direct gap is only 1.42 eV, so the index and the figures that follow from it may be too large. In our tests r²SCAN's ε∞ was 7% above measurement in GaAs, but 29% in Cu₂O, whose band edge has d states.", "Born charges in e, as means over directions: Cd +2.04 (principal values +1.71, +2.21 and +2.21), Si +2.31, P −2.18 (principal values −2.50, −2.17 and −1.85).", "Static permittivity, with the ions free and the cell held: 13.7 in the plane of a and b and 13.1 along c, with a mean of 13.5. Of the 2.66 that the ions add to the mean, 0.68 comes from the vibration at 458 cm⁻¹ (kinetic energy 54% Si and 46% P), 0.59 from that at 146 cm⁻¹ (35% Cd, 34% P and 31% Si) and 0.40 from that at 285 cm⁻¹ (85% P). The lowest vibration that adds 0.1 or more is at 104 cm⁻¹ (37% Cd, 34% Si and 29% P), and adds 0.11. The polar vibrations' mean frequency, weighted by what each adds and taken over inverse squares, is 221 cm⁻¹. That leaves out those under 104 cm⁻¹, which together add only 0.04.", "Optical vibrations at Γ, without the longitudinal shift, in cm⁻¹: 66* (×2), 84, 104*, 146* (×2), 238* (×2), 270* (×2), 283, 285*, 301, 308, 363, 425, 428* (×2), 458*, 458* (×2). Those marked * are infrared-active. The lowest one's kinetic energy is 83% Cd and 15% P, and the highest one's 54% Si and 46% P. With the field that a long polar wave brings, the highest frequency in any direction is 482 cm⁻¹."], "on_the_method": {"caveats": ["In PBE, whose gaps are usually too narrow, the least direct gap is only 1.42 eV, so the index and the figures that follow from it may be too large."]}}, "run_times": {"this_calculation": ["Our DFT code, PBE DFPT Γ-point phonons, permittivity and Born charges with their ground state (8 atoms, 147 k-points, 960-point non-uniform k-mesh for the field's response in a reduced basis): 95 s on 16 vCPUs (AMD EPYC)."]}}